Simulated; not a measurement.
{"step": "Ni(tmeda)* → Ni(CH3N(CH3)CH2CHN(CH3)CH3)* + H*", "abbreviations": {"tmeda": "tetramethylethylenediamine, C6H16N2"}, "face": "δ-Ni₂Si(100)", "about": "Part of a network of reactions for the thermal atomic layer deposition of Ni2Si on itself. The slab was cut from the crystal at rev-vdW-DF2's lattice (a = 5.016, b = 3.715, c = 7.040 Å), and is 6.9 Å thick, with its lowest 44% of atoms held and Ni outermost. In rev-vdW-DF2 it had the lowest surface energy, by only 1 to 3%, of 57 endings of 9 low-index faces that aren't polar, each in its smallest cell, at chemical potentials midway between those of the film's equilibria with its two neighbouring solids. In rev-vdW-DF2's tests of this slab with Cl, CO and an adatom, a finer k-mesh than the energies' moved an energy of adsorption by up to 0.007 eV (0.5%), a wider cell (where the site was the same) by 0.009 eV (0.7%), and more held layers by 0.07 eV (5.0%), where the percentages are of those energies' mean size. The film is taken to be this form of the crystal, though it may grow in another, or be amorphous.", "method": "Plane-wave PAW DFT in our DFT code. rev-vdW-DF2 made the structures and vibrations, from starts that learned potentials proposed, and r²SCAN+rVV10, optB88-vdW and RPBE are single points on those structures. optB88-vdW is close kin to rev-vdW-DF2, so their agreement shows little, and RPBE has no dispersion, so it binds large fragments too weakly. A star marks what is adsorbed. Each fragment is alone in its cell on a clean face, where a film that grows is crowded and rough. Energies are electronic, with no zero-point energy unless they say so. The slab is Ni48Si24, with its lowest 32 atoms held, in a cell of 1.05 nm² by 25 Å, with a dipole correction. Its k-mesh is 2×2 shifted for structures and 3×3 for energies, which are extrapolated from a Gaussian smearing of 0.2 eV. Each energy had a search for lower electronic states. rev-vdW-DF2's also tested for a magnet, and the other methods have spin only where it found one. Wavenumbers are with the slab held still, so by the reduced mass the stretch of a bond to one of its atoms is too low, by up to about half where that atom is much the lighter. Reactants and products are each at their lowest found, and apart, from runs that aren't among those timed here. Atoms count as bonded within 1.22 times the sum of their covalent radii plus 0.1 Å, and hollows of different stacking aren't told apart.", "search": "The learned potential PET-MAD began 18 scans and 40 guesses with the bonds half made, and refined the lowest, which it also tried at 24 other places. Another learned potential climbed from 32 copies of the lowest tops. DFT tried 3 of the lowest paths, and a lower one may exist. Moves between sites and conformers are taken to be faster than the step. One calculator jumped between all these structures, which is the likely cause of any warning on its trajectory's energy.", "known_errors": ["Against 15 barriers of small molecules on Ru, Rh, Ir and NiAl, derived from measurements (three are those of functionals that match molecular beams, one of them RPBE), the mean absolute error was 0.41 eV (46% of the mean size) in rev-vdW-DF2, 0.50 (55%) in r²SCAN+rVV10, 0.35 (39%) in optB88-vdW and 0.16 (18%) in RPBE. On average rev-vdW-DF2 put the 7 from the gas 0.56 eV (77%) too low, the 5 splittings on the surface 0.29 eV (31%) too low and the 3 recombinations 0.28 eV (22%) too high. In rev-vdW-DF2, 29 differences between them of over 0.2 eV (0.87 on average) were 58% off, and 86% had the right sign. So rev-vdW-DF2 missed our pass mark (0.2 eV and 25%, with differences under 50% off and 85% right in sign). RPBE met it. Trends between faces are barely tested. No measured case had a halogen, a precursor or a large ligand, or was on Mo or a silicide.", "In all 26 whole reactions that were checked against tabulated enthalpies (of metal halides, carbonyls and RuO₄), all four methods put the way from the gaseous precursor to the film too far uphill, by a mean 1.6 to 1.9 eV a molecule (47% to 57% of the mean size). Their spread doesn't show this error, and how it's shared among the steps is unknown.", "A random 162 steps were searched again on PET-MAD alone, about three times as hard and from another seed. In rev-vdW-DF2 its top was over 0.1 eV lower (about 14% of a typical barrier) in 24, and that much higher in 11. Only 10 of the lower ones were converged saddles that lead to the products, and those were at most 0.5 eV lower.", "As a test of the program alone, VASP made r²SCAN+rVV10 single points on the same structures for 1099 steps of smaller fragments without spin. Its barriers differed from our DFT code's by a mean 0.004 eV (0.6% of their mean size), and by at most 0.03."], "outcome": "The top is a saddle that was converged on DFT's forces, with a negative curvature along its mode. DFT relaxations from its two sides gave the structures before and after it. Those could stop at 0.05 eV/Å, so either may be a shelf and no true minimum.", "top_above_the_reactants_eV": {"rev-vdW-DF2": 1.1, "r²SCAN+rVV10": 1.13, "optB88-vdW": 1.25, "RPBE": 1.19, "range": "0.15 eV, 13% of their mean size (0.15 eV without RPBE)"}, "reaction_energy_eV": {"rev-vdW-DF2": 0.33, "r²SCAN+rVV10": 0.31, "optB88-vdW": 0.45, "RPBE": 0.41, "range": "0.14 eV, 37% of their mean size (0.14 eV without RPBE)", "signs": "agree"}, "rates": {"about": "By transition-state theory, at kT/h over the highest in free energy of the top and the two sides, with no tunnelling, diffusion or count of equivalent paths. Where two fragments meet, a constant is per site, and is to be multiplied by both coverages. The adsorbate's atoms vibrate harmonically on a rigid slab, with imaginary modes and those under 50 cm⁻¹ raised to that, which understates the entropy of what is loosely bound.", "°C": [200, 300, 400], "forward": {"rev-vdW-DF2_zero_point_change_to_the_top_eV": -0.2, "rev-vdW-DF2_prefactor_over_the_top_at_300_°C_per_s": "5.8e+12", "log10_rate_constant_per_s": {"rev-vdW-DF2": [3.1, 4.8, 6.1], "r²SCAN+rVV10": [2.8, 4.6, 5.9], "optB88-vdW": [1.5, 3.5, 5.0], "RPBE": [2.2, 4.1, 5.4], "range": [1.6, 1.3, 1.1], "range_without_RPBE": [1.6, 1.3, 1.1]}}, "backward": {"rev-vdW-DF2_zero_point_change_to_the_top_eV": -0.03, "rev-vdW-DF2_prefactor_over_the_top_at_300_°C_per_s": "4.1e+12", "log10_rate_constant_per_s": {"rev-vdW-DF2": [4.7, 6.1, 7.1], "r²SCAN+rVV10": [4.2, 5.7, 6.7], "optB88-vdW": [4.4, 5.8, 6.9], "RPBE": [4.6, 6.0, 7.0], "range": [0.5, 0.4, 0.4], "range_without_RPBE": [0.5, 0.4, 0.4]}}}, "in_rev-vdW-DF2": {"apart": {"Ni(tmeda)*": "Ni to 3 Ni and 3 Si; N to 1 Ni", "Ni(CH3N(CH3)CH2CHN(CH3)CH3)*": "Ni to 4 Ni and 3 Si; N to 1 Ni", "H*": "H to 2 Ni"}, "along_the_path": {"before": {"eV_against_the_top_on_the_structures_mesh": -1.03, "parting_C11–H13_Å": 1.1, "bonded": "Ni to 3 Ni and 3 Si; N to 1 Ni"}, "top": {"eV_against_the_top_on_the_structures_mesh": 0.0, "parting_C11–H13_Å": 1.58, "bonded": "Ni to 3 Ni and 2 Si; H to 1 Ni; N to 1 Ni"}, "after": {"eV_against_the_top_on_the_structures_mesh": -0.06, "parting_C11–H13_Å": 2.28, "bonded": "Ni to 3 Ni and 3 Si; H to 1 Ni; N to 1 Ni"}}, "at_the_top": {"bonds_to_the_slab_Å": {"Ni1–Si(s)": [2.43, 2.45], "Ni1–Ni(s)": [2.48, 2.49, 2.61], "H13–Ni(s)": [1.64], "N17–Ni(s)": [2.13]}, "own_bonds_Å": {"Ni1–N6": 1.98, "C2–N6": 1.47, "N6–C7": 1.47, "Ni1–C11": 2.03, "N6–C11": 1.44, "Ni1–H13": 1.66, "C11–C14": 1.52, "C14–N17": 1.49, "N17–C18": 1.48, "N17–C22": 1.49}, "bader_charge_e": 0.27, "bader_charges_e": {"Ni1": 0.19, "C2": 0.31, "N6": -0.98, "C7": 0.3, "C11": 0.22, "C14": 0.29, "N17": -0.91, "C18": 0.29, "C22": 0.29}, "work_function_eV": {"clean": 4.95, "with_it": 3.02}, "d_band_centre_of_the_bonded_atoms_when_clean_eV": -1.57, "largest_move_of_a_slab_atom_Å": 0.23, "wavenumbers_cm-1": "159i 60 64 80 110 138 149 167 186 203 207 243 259 282 306 315 332 339 400 414 438 448 484 515 573 594 814 851 911 961 1002 1003 1023 1054 1079 1082 1091 1124 1141 1149 1186 1215 1253 1273 1294 1324 1368 1384 1389 1390 1410 1415 1418 1423 1430 1434 1437 1441 1449 1453 2823 2860 2866 2886 2890 2895 2990 2993 2999 3002 3008 3035 3036 3037 3038", "structure_Å": "Ni1 0.00 0.00 0.53; C2 0.71 1.11 3.12; H3 0.70 2.17 2.82; H4 0.60 1.02 4.21; H5 1.68 0.68 2.80; N6 -0.39 0.41 2.42; C7 -1.70 0.97 2.79; H8 -1.90 0.80 3.87; H9 -2.49 0.53 2.17; H10 -1.68 2.04 2.58; C11 -0.22 -1.02 2.27; H12 0.71 -1.35 2.76; H13 0.18 -1.61 0.86; C14 -1.42 -1.90 2.55; H15 -2.30 -1.53 2.00; H16 -1.65 -1.83 3.64; N17 -1.29 -3.35 2.21; C18 -0.09 -3.93 2.85; H19 -0.10 -3.76 3.94; H20 -0.08 -5.01 2.65; H21 0.82 -3.51 2.40; C22 -2.50 -4.02 2.75; H23 -2.56 -3.87 3.85; H24 -2.45 -5.09 2.52; H25 -3.39 -3.60 2.27; Ni(s) -0.16 -0.07 -1.96; Si(s) -0.66 2.08 -0.57; Si(s) 2.09 -0.46 -0.62; Ni(s) -2.25 0.43 -0.71; Ni(s) 0.48 -2.12 -0.67; Ni(s) -1.29 -3.85 0.13"}}, "run_times": ["a search for a fragment's poses with the learned potential PET-MAD (97 atoms): 761 s on 16 vCPUs (AMD EPYC).", "a search for a step's saddles with the learned potential PET-MAD (97 atoms): 1,054 s on 16 vCPUs (Intel Xeon).", "rev-vdW-DF2 search for a saddle and its ends in our DFT code, with the learned potential PET-MAD choosing the steps (97 atoms): 1,076 s on 16 vCPUs (Intel Xeon).", "rev-vdW-DF2 relaxation of a slab in our DFT code (72 atoms): 23 s on 16 vCPUs (AMD EPYC).", "rev-vdW-DF2 single point on a slab in our DFT code, with a search for lower electronic states, 3 runs (72 to 97 atoms): 17 to 334 s each on 16 vCPUs (AMD EPYC).", "r²SCAN+rVV10 single point on a slab in our DFT code, with a search for lower electronic states, 2 runs (72 to 97 atoms): 100 to 389 s each on 16 vCPUs (AMD EPYC).", "optB88-vdW single point on a slab in our DFT code, with a search for lower electronic states, 2 runs (72 to 97 atoms): 37 to 177 s each on 16 vCPUs (AMD EPYC, Intel Xeon).", "RPBE single point on a slab in our DFT code, with a search for lower electronic states, 2 runs (72 to 97 atoms): 30 to 39 s each on 16 vCPUs (AMD EPYC).", "searches for saddles and their ends with a learned potential, and not DFT (97 atoms): 31 s on one shared H100.", "rev-vdW-DF2 force constants of an adsorbate by finite differences in our DFT code, 5 runs (97 atoms): 423 to 1,817 s each on 16 vCPUs (AMD EPYC, Intel Xeon)."]}